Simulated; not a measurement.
{"formula": "MgSbAsO6", "space_group": "P-31c", "property": "band gap under pressure", "method": {"name": "r²SCAN, from cells of slightly less and more volume with the shape and atoms relaxed, at 0 K", "program": "dft", "known_error": "In our tests of r²SCAN on nine mostly stiff crystals without moments, the gap's dE/d ln V was on average 1.0 eV from the measured one and its dE/dP 7 meV per GPa, though a soft crystal's error per GPa can be many times that."}, "notes": ["The slopes leave out spin–orbit coupling, which can change them.", "The remaining notes are on the crystal's structure and ground state.", "The gap in r²SCAN is typically 20 to 30% too narrow, by our tests."], "values": {"gap_slope_with_pressure_meV_per_GPa": 39.9, "gap_slope_with_log_volume_eV": -5.09, "least_direct_gap_slope_with_log_volume_eV": -4.95, "hydrostatic_bulk_modulus_GPa": 127}, "structure": {"cell": {"a": 4.981, "c": 9.041}, "sites": [["Mg", "2b", 0, 0, 0], ["Sb", "2c", "1/3", "2/3", 0.25], ["As", "2d", "2/3", "1/3", 0.25], ["O", "12i", 0.0216, 0.3677, 0.6354]], "relaxed_in": "r²SCAN", "starting_structure": "a calculated one from the Alexandria database"}, "ground_state": {"method": "r²SCAN", "program": "dft", "energy_above_hull_meV_per_atom": 51, "band_gap_eV": 3.45, "band_gap_with_spin_orbit_eV": 3.45, "magnetic_order": "none"}, "notes_on_the_results": {"notes": ["With 2% less and more volume (steps of 0.02 in ln V), and the shape and atoms relaxed, the pressure changes by +2.68 and −2.42 GPa, which is a bulk modulus of 127 GPa. Each 1% of volume changes a by 0.19% and c by 0.62%.", "The r²SCAN gap changes by +102 meV when squeezed and by −101 meV when stretched, so dE/d ln V is −5.09 eV and dE/dP is 39.9 meV per GPa.", "The least direct gap changes by +99 meV when squeezed and by −99 meV when stretched, so its dE/d ln V is −4.95 eV and its dE/dP is 38.8 meV per GPa."]}, "run_times": {"this_property": ["r²SCAN relaxation in a fixed cell, 5 runs (18 atoms, 256 k-points): from 7 s (1 step) to 12 s (4 steps) on 16 vCPUs (AMD EPYC), summing to 46 s.", "r²SCAN single point with band energies, 3 runs (18 atoms, 75 k-points, bands at 26 k-points): 9 s each on 4 vCPUs (AMD EPYC), summing to 27 s.", "Together these used 14 vCPU-minutes."]}}